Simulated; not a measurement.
{"formula": "SrHg2In2", "space_group": "I4/mmm", "property": "phonon-limited electrical resistivity", "method": {"name": "Harmonic phonons and their coupling to the electrons by linear response in r²SCAN, without spin–orbit coupling, and then the Boltzmann equation, whose result our own script scales to the converged plasma energy", "program": "dft", "known_error": "In our tests it gave 0.35 to 1.6 times the measured resistivities of 37 compounds, and typically 0.85 times."}, "notes": ["The mesh of phonons stands for a supercell 12 Å wide. The electrons' smearing of 0.4 eV, with which the phonons were calculated, can hide a weak charge-density wave. For the sums over the Fermi surface, the phonons and their coupling were interpolated onto a much denser mesh.", "The resistivity that is given without an axis is the inverse of the conductivity's mean over directions, the mean free path is a mean too, and the plasma energy a root mean square.", "Spin–orbit coupling is left out, which may matter with Hg.", "In our tests on 20 superconductors, λ in r²SCAN was typically 1.5 times the value inferred from experiment."], "caution": "Some of these results are doubtful; see the notes after them.", "structure": {"cell": {"a": 4.632, "c": 12.716}, "sites": [["Sr", "2a", 0, 0, 0], ["Hg", "4e", 0, 0, 0.3908], ["In", "4d", 0, 0.5, 0.25]], "relaxed_in": "r²SCAN", "starting_structure": "a calculated one from the Materials Project"}, "values": {"resistivity_300K_microohm_cm": 20, "resistivity_by_axis_300K_microohm_cm": {"a": 18, "c": 27}, "resistivity_rise_300K_percent_per_K": 0.34, "resistivity_77K_microohm_cm": 4.7, "resistivity_of_8nm_wire_along_best_of_three_axes_300K_microohm_cm": 33, "current_weighted_mean_free_path_300K_nm": 7.3, "drude_lifetime_300K_fs": 7.0, "electronic_thermal_conductivity_by_wiedemann_franz_300K_W_per_m_K": 36, "plasma_energy_eV": 5.8, "plasma_energy_by_axis_eV": {"a": 6.1, "c": 5.2}, "root_mean_square_fermi_speed_1e6_m_per_s": 0.98, "states_of_both_spins_at_fermi_level_per_eV_per_atom": 0.37, "electron_phonon_coupling_lambda": 0.61, "transport_electron_phonon_coupling": 0.59, "phonon_energy_below_which_half_of_the_transport_coupling_lies_meV": 4.4, "phonon_energy_below_which_half_of_the_resistivity_at_77K_lies_meV": 4.1}, "ground_state": {"method": "r²SCAN", "program": "dft", "energy_above_hull_meV_per_atom": 0, "magnetic_order": "none"}, "notes_on_the_results": {"notes": ["In μΩ cm, the resistivity is 1207 times the transport coupling, λ_tr, over the square of the plasma energy in eV, times 0.99 for how fully 300 K excites the phonons, and times 0.99 for the rest: the current favours the states that scatter least, and the bands change within kT of the Fermi level. The rise with temperature and the value at 77 K are by Ziman's formula, which at 77 K lay 10 to 80% above the full Boltzmann equation in our tests.", "The wire is a square one along a, the best of three directions at right angles, whose walls scatter every electron diffusely. Wires in other directions may differ: in our two tests on cubic metals, they gave up to 7% more in NiAl, and about twice as much in ReO₃.", "The mean free path isn't scaled to the converged plasma energy, and its convergence with the mesh for the Fermi surface wasn't checked. With an eighth of the points on the mesh for the Fermi surface, the resistivity comes out 2% higher, and changes by up to 3% along single directions, and the wire's differs by 1%. The full mesh's density of states is within 3% of the converged one. The phonons' own mesh wasn't refined. The phonons were calculated directly at none of the wavevectors that would double the primitive cell, so an instability there could be missed."]}, "run_times": {"this_property": ["r²SCAN single point, 2 runs (5 atoms): 4 s (75 k-points) and 14 s (800 k-points) on 4 vCPUs (AMD EPYC).", "r²SCAN relaxation (5 atoms, 256 k-points, 5 steps): 16 s on 4 vCPUs (AMD EPYC).", "r²SCAN relaxation (5 atoms, 800 k-points, 6 steps): 13 s on 16 vCPUs (AMD EPYC).", "r²SCAN DFPT electron–phonon coupling with its ground state, Boltzmann resistivity and Eliashberg equations (5 atoms, 243 k-points, 9-point q-mesh, 9,000-point fine k- and q-mesh): 21 min on 16 vCPUs (AMD EPYC).", "Together these used 5.7 vCPU-hours."]}}